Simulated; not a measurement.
{"formula": "CsUOsO6", "space_group": "Imma", "property": "band gap", "method": {"name": "HSE06, without phonons or spin–orbit coupling", "program": "dft", "known_error": "In our one test on a magnet of a 4d or 5d metal HSE06's gap was about 2 eV wider than the measured one, and in 44 magnetic insulators of 3d metals it missed by 0.7 eV on average."}, "notes": ["Spin–orbit coupling, which is left out, may narrow this gap, as it does those of UO₃'s forms by 0.4 to 1.0 eV (Wei et al., 2025).", "Without it, HSE06's gaps for four of those are 0.3 to 1.3 eV wider than the measured ones.", "HSE06's band edges were sought on its k-mesh, at points where the ground state's bands lie at or near their edges, and where its own levels pointed to a narrower gap. So a place that symmetry doesn't fix is usually taken from those bands, and is only rough.", "HSE06 with spin–orbit coupling isn't set up here for magnets.", "Coordinates of k are in the reciprocal axes of the conventional cell.", "The remaining notes are on the crystal's structure and ground state.", "The ground state's two gaps alone don't show whether spin–orbit coupling has inverted the bands.", "The magnetic orders were compared without spin–orbit coupling, which is strong on Os, and can change which is lowest.", "r²SCAN can choose the wrong magnetic order, or give one to a crystal that really has none."], "caution": "Some of these results are doubtful; see the notes after them.", "values": {"band_gap_eV": 1.66, "gap_type": "indirect", "valence_top_at": "near k = (0.44, 0, 0.17)", "conduction_bottom_at": "zone-boundary point k = (0, 0, 1)", "least_direct_gap_eV": 1.72, "least_direct_gap_at": "zone-boundary point k = (0.5, 0, 0.5)", "band_gap_with_spin_orbit_eV": null}, "structure": {"cell": {"a": 7.297, "b": 7.845, "c": 10.603}, "sites": [["Cs", "4e", 0, 0.25, 0.6087], ["U", "4a", 0, 0, 0], ["Os", "4c", 0.25, 0.25, 0.25], ["O", "4e", 0, 0.25, 0.2936], ["O", "4e", 0, 0.25, 0.9235], ["O", "16j", 0.2037, 0.0741, 0.1237]], "relaxed_in": "r²SCAN", "starting_structure": "a calculated one from the Alexandria database"}, "ground_state": {"method": "r²SCAN", "program": "dft", "energy_above_hull_meV_per_atom": 0, "band_gap_eV": 0.55, "band_gap_with_spin_orbit_eV": 0.34, "magnetic_order": "antiferromagnetic"}, "notes_on_the_results": {"notes": ["HSE06 can hold up moments and open a false gap in a compound of a 4d or 5d metal that is really a metal, as many ruthenates and molybdates are."]}, "run_times": {"this_property": ["HSE06 single point with band energies (18 atoms, 3×3×3 k-mesh, bands at 6 k-points, spin-polarised): 3.3 min on 16 vCPUs (Intel Xeon)."]}}